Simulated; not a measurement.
{"formula": "CoP2O6", "space_group": "C2/c", "property": "band gap", "method": {"name": "HSE06, without phonons or spin–orbit coupling", "program": "dft", "known_error": "In our tests on 44 magnetic insulators of 3d metals, HSE06 missed the measured gap, mostly an edge of absorption, by 0.7 eV on average, and was usually too wide."}, "notes": ["Excitations within a partly filled d shell can absorb light far below this gap.", "Coordinates of k are in the reciprocal axes of the conventional cell.", "The remaining notes are on the crystal's structure and ground state.", "r²SCAN+U can choose the wrong magnetic order, or give one to a crystal that really has none."], "caution": "The crystal's structure or ground state is in some doubt; see the notes after the results.", "structure": {"cell": {"a": 11.808, "b": 8.31, "c": 9.961, "beta": 118.6}, "sites": [["Co", "4c", 0.25, 0.25, 0], ["Co", "4e", 0, 0.5527, 0.25], ["P", "8f", 0.009, 0.2372, 0.4764], ["P", "8f", 0.1964, 0.0077, 0.6957], ["O", "8f", 0.0348, 0.3795, 0.408], ["O", "8f", 0.0477, 0.2574, 0.917], ["O", "8f", 0.0793, 0.113, 0.1558], ["O", "8f", 0.1406, 0.1387, 0.5622], ["O", "8f", 0.201, 0.4197, 0.8239], ["O", "8f", 0.2329, 0.0791, 0.846]], "relaxed_in": "r²SCAN+U (U = 2.3 eV on Co)", "starting_structure": "a measured one from the Crystallography Open Database"}, "values": {"band_gap_eV": 4.89, "gap_type": "direct", "valence_top_at": "zone-boundary point k = (1, 0, 0)", "conduction_bottom_at": "zone-boundary point k = (1, 0, 0)", "least_direct_gap_eV": 4.89, "sizes_of_the_largest_moments_within_atomic_spheres_μB": {"Co": 2.65}}, "ground_state": {"method": "r²SCAN+U", "program": "dft", "energy_above_hull_meV_per_atom": 0, "band_gap_eV": 3.68, "magnetic_order": "ferrimagnetic", "kind_of_order_is_decided_in_this_method": false}, "notes_on_the_results": {"notes": ["Both edges belong to the minority spin.", "The conduction bands are as low at Γ, to within 0.01 eV.", "The remaining notes are on the crystal's structure and ground state.", "The magnetic order is undecided, since the lowest states are too close to rank with confidence."]}, "run_times": {"this_property": ["HSE06 single point with band energies (36 atoms, 16 k-points, bands at 2 k-points, spin-polarised): 2.0 min on 16 vCPUs (AMD EPYC)."]}}